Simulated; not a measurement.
{"formula": "MgMnRh2", "space_group": "P4/mmm", "property": "Bader charges", "method": {"name": "r²SCAN, with Bader's analysis of the density", "program": "our DFT code", "known_error": "In our tests on over 100 crystals, our DFT code's and VASP's mean charges of an element differed by 0.01 e in the median, and by about 0.3 e at most, in perchlorates, where our DFT code's match a calculation with all the electrons."}, "notes": ["A Bader charge is not an oxidation state: in a salt it's usually smaller, and in an alloy it also counts how the atoms share the space.", "Our own script averages the atoms' charges, and gives any maximum of the density on a bond between two like atoms of a non-metal or metalloid to those atoms.", "Electrons between the atoms, as in an electride, count as an atom's unless the density has a maximum there.", "The remaining notes are on the crystal's structure and ground state.", "r²SCAN can give a metal moments that are too large, or that the real one lacks, and can choose the wrong order."], "values": {"mean_charges_e": {"Mg": 1.59, "Mn": 0.75, "Rh": -1.17}, "mean_basin_volumes_Å3": {"Mg": 4.9, "Mn": 11.0, "Rh": 20.4}}, "structure": {"cell": {"a": 4.311, "c": 3.054}, "sites": [["Mg", "1a", 0, 0, 0], ["Mn", "1c", 0.5, 0.5, 0], ["Rh", "2e", 0, 0.5, 0.5]], "relaxed_in": "r²SCAN", "starting_structure": "a calculated one from the Open Quantum Materials Database"}, "ground_state": {"method": "r²SCAN", "program": "our DFT code", "energy_above_hull_meV_per_atom": 0, "magnetic_order": "antiferromagnetic"}, "run_times": {"this_property": ["Our DFT code, r²SCAN single point with Bader charges (16 atoms, 1,024 k-points, spin-polarised): 89 s on 16 vCPUs (AMD EPYC)."]}}